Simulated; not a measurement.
{"formula": "Li2CaZnF6", "space_group": "R3", "property": "band gap", "method": {"name": "HSE06, without phonons or spin–orbit coupling, but for the values that name the coupling", "program": "dft"}, "notes": ["HSE06's band edges were sought on its k-mesh, at points where the ground state's bands lie at or near their edges, and where its own levels pointed to a narrower gap. So a place that symmetry doesn't fix is usually taken from those bands, and is only rough.", "Coordinates of k are in the reciprocal axes of the conventional cell."], "structure": {"cell": {"a": 5.228, "c": 14.049}, "sites": [["Li", "3a", 0, 0, 0], ["Li", "3a", 0, 0, 0.4969], ["Ca", "3a", 0, 0, 0.2146], ["Zn", "3a", 0, 0, 0.7054], ["F", "9b", 0.0079, 0.3228, 0.1011], ["F", "9b", 0.0195, 0.6177, 0.2723]], "relaxed_in": "r²SCAN", "starting_structure": "a calculated one from the Alexandria database"}, "values": {"band_gap_eV": 8.19, "gap_type": "indirect", "valence_top_at": "near k = (0, 0, 0.79)", "conduction_bottom_at": "Γ", "least_direct_gap_eV": 8.27, "least_direct_gap_at": "Γ", "band_gap_with_spin_orbit_eV": 8.18}, "ground_state": {"method": "r²SCAN", "program": "dft", "energy_above_hull_meV_per_atom": 50, "band_gap_eV": 6.46, "magnetic_order": "none"}, "notes_on_the_results": {"notes": ["The gap with spin–orbit coupling is HSE06's, less the 0.01 eV that the coupling takes from the gap in r²SCAN on this structure."], "on_the_method": {"known_error": "In our tests on 19 halides to which it gave over 6 eV, HSE06 was 2 eV narrower than the measured gap on average."}}, "run_times": {"this_property": ["HSE06 single point with band energies (10 atoms, 4×4×4 k-mesh, bands at 1 k-point): 18 s on 16 vCPUs (Intel Xeon).", "r²SCAN+SOC single point with band energies (10 atoms, 98 k-points, with a search for the band edges over many further k-points): 7 s on 16 vCPUs (AMD EPYC).", "Together these used 6.7 vCPU-minutes.", "Of these, the runs added for a study of the band edges with spin–orbit coupling (methods run: r²SCAN+SOC) used 1.9 vCPU-minutes.", "A calculation may also rest on runs that weren't added for it."]}}